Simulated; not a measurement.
{"formula": "GeSiO4", "space_group": "P3_121", "property": "Bader charges", "method": {"name": "r²SCAN, with Bader's analysis of the density", "program": "our DFT code", "known_error": "In our tests on over 100 crystals, our DFT code's and VASP's mean charges of an element differed by 0.01 e in the median, and by about 0.3 e at most, in perchlorates, where our DFT code's match a calculation with all the electrons."}, "notes": ["A Bader charge is not an oxidation state: in a salt it's usually smaller, and in an alloy it also counts how the atoms share the space.", "Our own script averages the atoms' charges, and gives any maximum of the density on a bond between two like atoms of a non-metal or metalloid to those atoms.", "The remaining notes are on the crystal's structure and ground state.", "The gap in r²SCAN is typically 20 to 30% too narrow, by our tests."], "values": {"mean_charges_e": {"Ge": 2.61, "Si": 3.35, "O": -1.49}, "mean_basin_volumes_Å3": {"Ge": 7.5, "Si": 2.8, "O": 17.0}}, "structure": {"cell": {"a": 4.95, "c": 11.063}, "sites": [["Ge", "3a", 0.4577, 0, "1/3"], ["Si", "3b", 0.4588, 0, "5/6"], ["O", "6c", 0.1063, 0.7015, 0.2791], ["O", "6c", 0.1254, 0.7195, 0.7867]], "relaxed_in": "r²SCAN", "starting_structure": "an ordered model of a disordered alloy, made by putting other elements into a structure from the Materials Project or the Crystallography Open Database and relaxing it with the learned potential PET-OMat"}, "ground_state": {"method": "r²SCAN", "program": "our DFT code", "energy_above_hull_meV_per_atom": 41, "magnetic_order": "none"}, "run_times": {"this_property": ["Our DFT code, r²SCAN single point with Bader charges (18 atoms, 243 k-points): 14 s on 4 vCPUs (AMD EPYC)."]}}